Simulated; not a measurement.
{"formula": "CdS", "space_group": "P6_3mc", "property": "point defect", "of": {"defect": "O on S's site", "site": ["S", "2a", 0, 0, 0.1252]}, "method": {"name": "r²SCAN+rVV10 supercell at one k-point, searched from several starting structures in PBEsol, corrected for its size, and set against HSE06's band edges", "program": "VASP 6.6.1, with our DFT code for the band edges and the permittivity, and pydefect 0.10.1 for the correction"}, "notes": ["Charges from +2 to −2 were calculated, in a supercell of 84 atoms whose images lie 11.0 Å apart. There, at one mean-value k-point, away from Γ, VASP relaxed 19 defect structures with PBEsol, and then, with r²SCAN+rVV10, the best at each charge that the defect held. A relaxation stops, often at its first step in the second functional, once it is predicted to gain under 4 meV more in the first or 8 meV in the second, and that gain is counted. One that runs out of steps may have up to 50 meV left. The size correction (after Kumagai and Oba) uses a static permittivity of 8.8 to 8.9 by axis. Of three sites it is on the one that is lowest at a charge of 0, by 0.02 and 0.02 eV in PBEsol. Its other charges were started only there, and on another site its levels may differ.", "O₂ is taken as no richer than at 1000 K and 1 bar, and all else is at 0 K.", "The remaining notes are on the crystal's structure and ground state.", "A crystal with this formula and space group has been made, but this one began from another, predicted structure, and needn't have the same arrangement of atoms.", "The gap in r²SCAN+rVV10 is typically 20 to 30% too narrow, by our tests."], "caution": "Some of these results are doubtful; see the notes after them.", "values": {"host_band_gap_eV": 2.17, "stable_charges": [0], "transition_levels": [], "formation_energy_with_fermi_level_at_valence_band_top_eV": {"+2": 1.2, "0": 0.5, "-1": 3.42}, "formation_energy_with_fermi_level_in_mid_gap_eV": 0.5, "growth_for_these_energies": {"favours_the_defect": "most", "chemical_potentials_from_elements_at_0_K_eV": {"O": -2.63, "S": -1.57}, "in_equilibrium_with": ["solid CdO from the Materials Project"]}}, "structure": {"cell": {"a": 4.139, "c": 20.245}, "sites": [["Cd", "2a", 0, 0, 0], ["Cd", "2b", "1/3", "2/3", 0.1665], ["Cd", "2b", "1/3", "2/3", 0.8332], ["S", "2a", 0, 0, 0.1252], ["S", "2b", "1/3", "2/3", 0.2917], ["S", "2b", "1/3", "2/3", 0.9584]], "relaxed_in": "r²SCAN+rVV10", "starting_structure": "a calculated one from the Alexandria database"}, "ground_state": {"method": "r²SCAN+rVV10", "program": "our DFT code", "energy_above_hull_meV_per_atom": 0, "magnetic_order": "none"}, "notes_on_the_results": {"notes": ["Aligned by the mean electrostatic potential, HSE06's valence-band top lies 0.37 eV below r²SCAN+rVV10's, and its conduction-band bottom 0.26 eV above r²SCAN+rVV10's, whose gap is 1.54 eV with the supercell's settings. Unless it is said below, a deep level stays put while those edges move, so its depth changes by that edge's shift.", "The defect is neutral at every Fermi level, with no level in the gap. No positive state was found to be stable in the gap (though the crossing (+2/0) lies only 0.35 eV inside the valence band).", "At a charge of 0, it has 4 Cd at 2.26 Å, where S had 4 Cd at 2.53 Å.", "At a charge of +2 it or the atoms near it can rearrange, but the best such structure that was found misses being stable by 0.70 eV where it comes nearest: it has 1 S at 1.66 Å and 2 Cd at 2.34 Å, where S had 4 Cd at 2.53 Å (of which 2 Cd are now 3.03 to 4.47 Å away), and lies 1.4 Å off the site, and one S atom has moved 1.5 Å towards the defect's site.", "With the Fermi level at the valence-band top, the formation energy is 6.60 eV at a charge of −2. By these runs that charge is never stable, and in a larger cell the defect may not keep it.", "At a charge of −1, where it isn't stable, the last carriers may be the band's own, which only so small a cell holds near the defect. An electron that might trap itself beside it wasn't sought. Only the nearest neighbours are listed, so longer bonds may be left out."], "on_the_method": {"known_error": "This sort of defect wasn't checked systematically, but donors' levels deeper than 0.1 eV were 0.4 eV from measured ones on average, and anion vacancies' 0.6 eV; formation energies were 0.5 eV off for Schottky and Frenkel pairs, nearly all in halides, and a like calculation of neutral oxygen vacancies was 0.8 eV off."}}, "run_times": {"this_property": ["Our DFT code, r²SCAN single point, 2 runs (12 atoms): 14 s (72 k-points) and 17 s (162 k-points) on 4 vCPUs (Intel Xeon).", "Our DFT code, r²SCAN single point with band energies, 2 runs (12 atoms, 72 k-points): 14 s (bands at 3 k-points) and 25 s (bands at 32 k-points) on 4 vCPUs (Intel Xeon).", "Our DFT code, HSE06 single point (12 atoms, 72 k-points): 48 s on 16 vCPUs (AMD EPYC).", "Our DFT code, r²SCAN single point with band energies (12 atoms, 98 k-points, bands at 4 k-points): 17 s on 4 vCPUs (AMD EPYC).", "Our DFT code, r²SCAN DFPT Γ-point phonons, permittivity and Born charges with their ground state (12 atoms, 98 k-points, 200-point k-mesh for the density and further k-points of its own for the field's response): 59 s on 16 vCPUs (AMD EPYC).", "pydefect, finite-size charge corrections, 16 runs: 2 to 3 s each on 4 vCPUs (AMD EPYC), summing to 34 s.", "Its runs, timed or not, include those on the perfect crystal, and any on an element, but not those behind its hull of competing phases."]}}